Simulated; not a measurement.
{"series": "Substitutional As at the perfect 60° dislocation (glide set) in diamond-cubic elements", "what_changes": "the host", "about": "These values are gathered from the members' own records, and the series may have further members that aren't given here. A pair of members is compared in the methods that have both. The methods disagree on it if two put it in opposite orders, each by more than any stated margin, and it's otherwise too close to tell if one is within that margin. Signs are counted likewise. A percentage is null where the mean size is within the margin. Agreement between methods doesn't show that they're right.", "quantities": [{"quantity": "the binding energy at the best place found, with the Fermi level at mid-gap unless a note says otherwise, in eV (positive for attraction)", "methods_and_checks": ["Plane-wave PAW DFT, on periodic arrays of dislocations 1 to 4 nm apart. r²SCAN relaxed the structures, and the other methods are single points. This kind of calculation missed its small check against measurements. In Si, r²SCAN binds neutral O 44% and neutral B 90% more strongly than measured, and neutral Au 53% more weakly, though measurements average over sites. A weaker check of sites, mostly against images of nitride alloys, passed with 9 of 10: in eight cases in GaN, AlN and diamond (four from one experiment) r²SCAN puts the solute on the observed side of the core, as its size alone would, and in GaN it picks the dislocation that gathers more Al, but not the one that gathers more Mg. Binding energies in other hosts, and the charge levels, are unchecked."], "members": [{"member": "diamond", "note": "Its charge is 0 at the core and +1 in the perfect crystal.", "r²SCAN": 4.76, "HSE06": 4.53, "dielectric-dependent r²SCAN hybrid": 4.72}, {"member": "Si", "note": "Its charge is +1 at the core and +1 in the perfect crystal. In r²SCAN the clean cell would itself take up charge at that Fermi level, so the neutral line isn't the true reference there.", "r²SCAN": 0.29, "HSE06": 0.27, "dielectric-dependent r²SCAN hybrid": 0.29}], "agreement": {"margin": 0.03, "all methods": {"on_each_member's_sign": {"agree": 2, "disagree": 0}, "on_each_pair's_order": {"agree": 1, "disagree": 0}}, "HSE06 against r²SCAN": {"on_each_member's_sign": {"agree": 2, "disagree": 0}, "on_each_pair's_order": {"agree": 1, "disagree": 0}, "mean_difference": -0.125, "mean_absolute_difference_as_percent_of_the_mean_size": 5.0, "mean_absolute_difference_in_changes_between_members_as_percent_of_their_mean_size": 4.7}, "dielectric-dependent r²SCAN hybrid against r²SCAN": {"on_each_member's_sign": {"agree": 2, "disagree": 0}, "on_each_pair's_order": {"agree": 1, "disagree": 0}, "mean_difference": -0.02, "mean_absolute_difference_as_percent_of_the_mean_size": 0.8, "mean_absolute_difference_in_changes_between_members_as_percent_of_their_mean_size": 0.9}}}]}